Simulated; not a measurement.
{"formula": "ScCo6Al5", "space_group": "Cmmm", "property": "Bader charges", "method": {"name": "r²SCAN, with Bader's analysis of the density", "program": "our DFT code", "known_error": "In our tests on over 100 crystals, our DFT code's and VASP's mean charges of an element differed by 0.01 e in the median, and by about 0.3 e at most, in perchlorates, where our DFT code's match a calculation with all the electrons."}, "notes": ["Sites are numbered by element in the order of the structure's list, and are given only where an element's atoms differ by 0.05 e or more.", "A Bader charge is not an oxidation state: in a salt it's usually smaller, and in an alloy it also counts how the atoms share the space.", "Our own script averages the atoms' charges, and gives any maximum of the density on a bond between two like atoms of a non-metal or metalloid to those atoms.", "Electrons between the atoms, as in an electride, count as an atom's unless the density has a maximum there.", "The remaining notes are on the crystal's structure and ground state.", "r²SCAN puts the magnetic metals Cr, Fe and Co too low in energy beside many of their compounds, so one that has been made can seem unstable, most of all where that element is among its competing phases.", "r²SCAN can give a metal moments that are too large, or that the real one lacks, and can choose the wrong order."], "caution": "The crystal's structure or ground state is in some doubt; see the notes after the results.", "structure": {"cell": {"a": 4.091, "b": 12.275, "c": 5.733}, "sites": [["Sc", "2a", 0, 0, 0], ["Co", "4l", 0, 0.5, 0.2609], ["Co", "8n", 0, 0.1702, 0.2572], ["Al", "2d", 0, 0, 0.5], ["Al", "4i", 0, 0.3314, 0], ["Al", "4j", 0, 0.3347, 0.5]], "relaxed_in": "r²SCAN", "starting_structure": "a calculated one from the Alexandria database"}, "values": {"mean_charges_e": {"Sc": 1.44, "Co": -1.79, "Al": 1.86}, "charges_of_unlike_sites_e": {"Al1": 1.83, "Al2": 1.78, "Al3": 1.95}, "mean_basin_volumes_Å3": {"Sc": 9.1, "Co": 17.7, "Al": 5.8}}, "ground_state": {"method": "r²SCAN", "program": "our DFT code", "energy_above_hull_meV_per_atom": 21, "magnetic_order": "antiferromagnetic"}, "notes_on_the_results": {"notes": ["The remaining notes are on the crystal's structure and ground state.", "In its magnetic order, a distortion strains the crystal by up to 1.4%, which is averaged out in the structure that is given."]}, "run_times": {"this_property": ["Our DFT code, r²SCAN single point with Bader charges (24 atoms, 288 k-points, spin-polarised): 87 s on 16 vCPUs (AMD EPYC)."]}}